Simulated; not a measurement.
{"formula": "SrLa2As2", "space_group": "P4/mbm", "property": "orbital make-up of the electronic states", "method": {"name": "r²SCAN+rVV10, with Löwdin's projections of the states", "program": "our DFT code", "known_error": "In our tests on 61 crystals, our DFT code and VASP agreed within 0.05 eV on a centre and 1 point on a share nine times in ten, but another choice of orbitals often changes a share by 10 to 60% of itself, and typically moves a centre by 0.1 eV, or by 0.3 for an early metal's d and 0.7 for a metal's p."}, "notes": ["Our DFT code projects the states on free atoms' orbitals, made orthogonal by Löwdin's method, and our own script averages over energy, so counts and shares are approximate.", "A shell's centre is the mean energy of the middle 80% of its filled states, over all its element's atoms, and its marks are the means around their 10% and 90% points. Its count includes its share of the bonds, so a formally empty shell has one too.", "Energies are from the Fermi level, and states are counted down to −12 eV, or −17 for La 5d, As 4s and As 4p. A shell may have gaps between its marks, so its centre is a mean and needn't be a level. Weight in a distant band can pull a mark far out, and the centre too.", "Densities of states are of both spins, and are converged to about 5%, except beside narrow peaks and in dips. Those at the Fermi level are averaged over about 0.1 eV, so beside a steep edge they take in its tail.", "The rest of the states lies in shells that aren't named, such as most elements' outer s, or in no orbital, as between the atoms. Most metals' empty p shells aren't projected on, so their neighbours' counts and shares take in part of that weight.", "The empty d shell of Sr is projected on for the shares, and not for the counts.", "The d shells of Sr and La are wide enough to take in part of the neighbours' states, so their weight in the filled states and at the Fermi level can be too high.", "The f shell of La is empty in the free atom, so its count is mixed in from other states, and its weight in the filled states and at the Fermi level depends much on the projection."], "caution": "The crystal's structure or ground state is in some doubt; see the notes after the results.", "structure": {"cell": {"a": 8.306, "c": 4.187}, "sites": [["Sr", "2a", 0, 0, 0], ["La", "4h", 0.1508, 0.6508, 0.5], ["As", "4g", 0.3466, 0.8466, 0]], "relaxed_in": "r²SCAN+rVV10", "starting_structure": "a calculated one from the Alexandria database"}, "values": {"filled_shells": {"La 5d": {"electrons_per_atom": 2.1, "centre_eV": null, "lower_mark_eV": null, "upper_mark_eV": -0.2}, "La 4f": {"electrons_per_atom": 0.2, "centre_eV": -1.73, "lower_mark_eV": -4.3, "upper_mark_eV": -0.2}, "As 4s": {"electrons_per_atom": 1.6, "centre_eV": -10.44, "lower_mark_eV": -10.8, "upper_mark_eV": -10.2}, "As 4p": {"electrons_per_atom": 4.0, "centre_eV": -2.49, "lower_mark_eV": -3.5, "upper_mark_eV": -1.5}}, "states_at_the_fermi_level_per_eV_per_atom": 0.37, "mean_states_per_eV_per_atom_in_ranges_from_the_fermi_level": {"−1.5 to 0 eV": 0.35, "−0.3 to 0 eV": 0.78, "0 to 0.3 eV": 0.28, "0 to 1.5 eV": 0.9}, "shares_at_the_fermi_level_percent": {"La 5d": 56, "Sr 4d": 19, "As 4p": 6, "La 4f": 5, "the rest": 14}, "states_at_the_fermi_level_per_eV_per_atom_of_its_element": {"Sr 4d": 0.36, "La 5d": 0.52, "La 4f": 0.046, "As 4s": 0.004, "As 4p": 0.055}}, "ground_state": {"method": "r²SCAN+rVV10", "program": "our DFT code", "energy_above_hull_meV_per_atom": 82, "magnetic_order": "antiferromagnetic"}, "repeats": [{"of": "the analysis of the shells", "report": ["Where the record gives no value, any figure that this repeat has for it isn't a value either.", "Our own script projected VASP's r²SCAN+rVV10 states of our DFT code's structure on free atoms' orbitals, made orthogonal by Löwdin's method, so counts and shares are approximate.", "Filled states per atom, of the shells that this analysis covers, with their centre, and in brackets their mean energies around the 10% and the 90% mark: La 5d, 2.1 electrons at −2.14 eV (−6.85 to −0.20); La 4f, 0.2 electrons at −1.76 eV (−4.35 to −0.23); As 4s, 1.6 electrons at −10.45 eV (−10.78 to −10.27); As 4p, 4.0 electrons at −2.49 eV (−3.55 to −1.52).", "Energies are from the Fermi level, and states are counted down to −12 eV, or −17 for La 5d, As 4s and As 4p. A shell may have gaps between its marks, and a little weight in a distant band can pull either one far out. The d shell of La is wide enough to take in part of its neighbours' states, so its count can be too high. The f shell of La is empty in the free atom, so what is counted in it is mixed in from other states, and depends much on the projection."]}, {"of": "the analysis of the Fermi level", "report": ["Where the record gives no value, any figure that this repeat has for it isn't a value either.", "Our own script projected VASP's r²SCAN+rVV10 states of our DFT code's structure on free atoms' orbitals, made orthogonal by Löwdin's method, so counts and shares are approximate.", "States at the Fermi level, per eV and per atom of each element: Sr 4d 0.354, La 5d 0.522, La 4f 0.048, As 4s 0.004 and As 4p 0.054. So the states there are 19% Sr 4d, 56% La 5d, 5% La 4f, 6% As 4p and 14% in other orbitals. The d shells of Sr and La are wide enough to take in part of their neighbours' states, so their shares can be too high. The f shell of La is empty in the free atom, so its share depends much on the projection.", "All the states, of both spins, per eV and atom: 0.372 at the Fermi level. Below it they average 0.777 over 0.3 eV and 0.348 over 1.5 eV, and above it 0.281 and 0.899.", "Within 1.5 eV of the Fermi level, and averaged over about 0.1 eV, that density is highest (2.17) at the upper end of that range. It is lowest (0.035) at −1.20 eV."]}], "notes_on_the_results": {"notes": ["Part of La 5d lies far down, among the s bands, which pull its lower mark down to −7.0 eV, and can pull its centre too, which comes out at −2.15 eV, so neither is given as a value.", "Within 1.5 eV of the Fermi level the density of states, per eV and atom and averaged over about 0.1 eV, is highest (2.16) at the upper end of that range. Within 1.5 eV of the Fermi level it is lowest (0.036) at −1.20 eV.", "The remaining notes are on the crystal's structure and ground state.", "Only some starts reach its moments, and DFT often gives such a metal moments that the real one lacks, so this one's may not be real.", "In its magnetic order, a distortion strains the crystal by up to 0.5%, which is averaged out in the structure that is given."]}, "run_times": {"this_property": ["Our DFT code, r²SCAN+rVV10 single point with density of states, 4 runs (10 atoms, 225 k-points, 1,024-point k-mesh for the density of states, spin-polarised): 2.8 to 5.5 min each on 16 vCPUs, summing to 15 min.", "Of these, the runs added for the analysis of the shells (methods run: r²SCAN+rVV10) used 2.2 vCPU-hours.", "Of these, the runs added for the analysis of the Fermi level (methods run: r²SCAN+rVV10) used 1.8 vCPU-hours.", "A calculation may also rest on runs that weren't added for it."]}}